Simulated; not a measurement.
{"formula": "Ce3Ag4Ge4", "space_group": "Immm", "property": "band gap", "method": {"name": "HSE06, without phonons or spin–orbit coupling", "program": "dft", "known_error": "In our tests HSE06 closed several narrow gaps, of up to 0.3 eV, and an optical one of 0.75 eV. A zero can also be false where the real crystal has a lower symmetry."}, "notes": ["The remaining notes are on the crystal's structure and ground state.", "r²SCAN leaves the 4f electron of trivalent Ce at the Fermi level, which can make an insulator a metal. A partly filled 4f shell has several states in r²SCAN, and a calculation can end in one that is up to 0.1 eV per atom above the lowest.", "r²SCAN can give a metal moments that are too large, or that the real one lacks, and can choose the wrong order."], "caution": "The crystal's structure or ground state is in some doubt; see the notes after the results.", "structure": {"cell": {"a": 4.482, "b": 7.152, "c": 14.836}, "sites": [["Ce", "2a", 0, 0, 0], ["Ce", "4j", 0.5, 0, 0.3698], ["Ag", "8l", 0, 0.3065, 0.3332], ["Ge", "4h", 0, 0.1785, 0.5], ["Ge", "4i", 0, 0, 0.2166]], "relaxed_in": "r²SCAN", "starting_structure": "a calculated one from the Materials Project"}, "values": {"band_gap_eV": 0.0}, "ground_state": {"method": "r²SCAN", "program": "dft", "energy_above_hull_meV_per_atom": 0, "band_gap_eV": 0.0, "magnetic_order": "antiferromagnetic", "kind_of_order_is_decided_in_this_method": false}, "notes_on_the_results": {"notes": ["The remaining notes are on the crystal's structure and ground state.", "One compound that might be among its lowest competing phases, Ce₁₁Ag₁₂Ge₁₆ (structure by analogy, space group Immm, with 39 atoms in its primitive cell), went uncalculated, so the energy above the hull may be too low.", "The magnetic order is undecided, since the lowest states are too close to rank with confidence."]}, "run_times": {"this_property": ["HSE06 single point with band energies, 2 runs (22 atoms, 36 k-points, bands at 9 k-points, spin-polarised): 85 min to 1.8 h each on 32 vCPUs (AMD EPYC).", "PBEsol+U single point, 2 runs (22 atoms, 6 k-points, spin-polarised): 87 s to 4.5 min each on 4 vCPUs (AMD EPYC).", "PBEsol+U search for the lowest filling of the orbitals (22 atoms, 6 k-points, spin-polarised, light settings): 2.2 min on 4 vCPUs (AMD EPYC).", "Together these used 104 vCPU-hours."]}}